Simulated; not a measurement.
{"formula": "LaCuTe2", "space_group": "P2/m", "property": "electric field gradients and quadrupole couplings", "method": {"name": "r²SCAN+rVV10", "program": "dft", "known_error": "In our tests on 74 crystals, 83 quadrupole couplings of various elements lay typically 10% from the measured ones, and within 25% four times in five, though small ones can be far off."}, "notes": ["The gradients are for atoms at rest. Vzz is the tensor's principal value of largest size. A coupling is the size of eQVzz/h, for the isotope's tabulated quadrupole moment Q (Stone, IAEA, INDC(NDS)-0833, 2021). A site's number counts its element's sites in the structure's order.", "Spin–orbit coupling is left out, which can move the gradients at and beside Te. In our tests it moved some heavy elements' by next to nothing, and Bi's in Bi₂Se₃ by over half.", "The remaining notes are on the crystal's structure and ground state.", "r²SCAN+rVV10 puts Cu's and Ag's filled d levels too high, so such a compound's gap is typically 0.6 to 1.1 eV too narrow, and can close.", "With spin–orbit coupling a gap in r²SCAN+rVV10 is usually too narrow, so it needn't be nearer the real one than the gap without."], "structure": {"cell": {"a": 7.013, "b": 4.446, "c": 7.75, "beta": 90.03}, "sites": [["La", "1a", 0, 0, 0], ["La", "1f", 0, 0.5, 0.5], ["Cu", "2m", 0.346, 0, 0.666], ["Te", "2m", 0.2736, 0, 0.3337], ["Te", "2n", 0.2735, 0.5, 0.8329]], "relaxed_in": "r²SCAN+rVV10", "starting_structure": "a calculated one from the Alexandria database"}, "values": {"sites": {"La1": {"Vzz_1e21_V_per_m2": 2.16, "asymmetry": 0.36, "isotope": "139La", "quadrupole_coupling_size_MHz": 10.8, "highest_NQR_line_MHz": 2.27}, "La2": {"Vzz_1e21_V_per_m2": 1.62, "asymmetry": 0.51, "isotope": "139La", "quadrupole_coupling_size_MHz": 8.04, "highest_NQR_line_MHz": 1.68}, "Cu": {"Vzz_1e21_V_per_m2": 1.4, "asymmetry": 0.22, "Vzz_axis": "at 67° to its shortest bond (to Te)", "isotope": "63Cu", "quadrupole_coupling_size_MHz": 7.46, "highest_NQR_line_MHz": 3.76}, "Te1": {"Vzz_1e21_V_per_m2": -16.0, "asymmetry": 0.52}, "Te2": {"Vzz_1e21_V_per_m2": 15.6, "asymmetry": 0.79}}}, "ground_state": {"method": "r²SCAN+rVV10", "program": "dft", "energy_above_hull_meV_per_atom": 102, "magnetic_order": "none"}, "notes_on_the_results": {"notes": ["By Löwdin's projections, Cu's d orbitals hold 9.81 electrons, and dxy + dx²−y² − (dxz + dyz)/2 − dz² is 0.00, with z along the axis of Vzz. These counts move charge from anions to cations, so they compare only between sites with like neighbours, and to about 0.03 electron. A positive imbalance makes Vzz more positive, but uneven p orbitals, which aren't counted, often outweigh it.", "The remaining notes are on the crystal's structure and ground state.", "Another structure of this formula, one built by analogy with a form of LaCuSe₂, in space group P2_1/c, lies 57 meV per atom below the crystal."]}, "run_times": {"this_property": ["r²SCAN+rVV10 single point with electric field gradients (8 atoms, 168 k-points): 50 s on 4 vCPUs (Intel Xeon).", "r²SCAN+rVV10 single point (8 atoms, 168 k-points): 41 s on 4 vCPUs (Intel Xeon).", "Together these used 6.1 vCPU-minutes."]}}